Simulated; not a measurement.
{"material": "amorphous Sb₂₂Ge₂₀Se₅₈", "nominal_atomic_percent": {"Ge": 20.0, "Sb": 22.0, "Se": 58.0}, "how_its_cells_were_made": "A learned potential (a NEP) cooled 6 melts of about 100 atoms (starting temperature 1200 K) at 0.7 K/ps, under 0.3 GPa, and another, PET-MAD, annealed them. VASP, in r²SCAN+rVV10 without spin, then relaxed each glass's atoms and volume at 0 K. The melts were cooled under a load, which was chosen to bring six trial glasses near their measured densities. So fast a quench leaves more disorder than a real glass has, and the composition may really crystallise or unmix.", "cell": "Number 4 of 6. One cell's values scatter about the glass's.", "atoms_in_the_cell": {"Ge": 20, "Sb": 22, "Se": 58}, "structure": {"method": "A learned potential's quench, last relaxed in r²SCAN+rVV10 by our DFT code.", "cubic_cell_side_angstrom": 14.456, "positions_angstrom": {"Ge": [[10.39, 5.04, 4.37], [9.56, 11.05, 4.12], [13.87, 13.95, 11.61], [13.56, 8.07, 11.24], [8.96, 3.97, 8.14], [3.94, 8.95, 6.79], [8.39, 12.83, 9.89], [1.45, 2.29, 9.55], [6.53, 6.47, 6.13], [5.44, 14.3, 11.79], [5.83, 3.63, 11.94], [0.77, 2.36, 12.74], [6.06, 9.48, 3.81], [0.09, 2.53, 1.68], [12.22, 8.6, 4.6], [6.62, 4.06, 3.87], [2.73, 12.41, 7.02], [10.53, 10.03, 10.44], [8.22, 7.85, 12.33], [12.18, 9.96, 1.4]], "Sb": [[1.47, 6.12, 14.11], [6.23, 1.83, 8.76], [12.81, 2.68, 6.54], [8.58, 4.14, 11.93], [2.04, 0.59, 4.04], [12.68, 3.7, 3.87], [10.37, 0.57, 7.68], [0.48, 5.16, 4.74], [10.59, 7.27, 9.2], [9.73, 13.74, 1.5], [12.19, 7.35, 0.55], [12.12, 3.11, 10.62], [6.98, 11.15, 12.65], [13.8, 12.98, 6.94], [5.73, 6.19, 0.73], [0.45, 8.74, 7.71], [0.35, 11.9, 13.25], [2.16, 13.45, 0.37], [4.6, 1.66, 6.34], [10.87, 3.4, 0.75], [5.94, 13.9, 3.18], [3.71, 9.84, 0.42]], "Se": [[6.01, 8.24, 7.61], [10.72, 9.94, 5.87], [13.13, 7.21, 6.32], [11.66, 6.71, 11.57], [3.85, 9.85, 4.59], [6.68, 1.5, 4.77], [7.14, 10.87, 10.06], [9.26, 2.23, 13.55], [13.55, 1.43, 9.26], [1.1, 11.74, 5.41], [9.08, 4.35, 2.4], [6.12, 9.93, 1.48], [13.57, 0.47, 5.26], [10.68, 12.46, 10.37], [9.75, 10.24, 1.89], [3.11, 7.41, 1.41], [11.29, 1.29, 2.18], [10.98, 7.18, 3.12], [7.38, 0.42, 1.27], [4.86, 3.83, 9.77], [5.3, 3.9, 1.77], [13.62, 10.01, 3.33], [5.02, 1.72, 13.18], [10.0, 1.59, 10.05], [4.48, 12.29, 12.62], [12.54, 11.9, 0.06], [0.6, 3.94, 7.04], [4.72, 14.31, 9.56], [0.35, 14.33, 2.09], [2.56, 11.46, 2.07], [4.7, 13.4, 6.19], [0.69, 7.16, 9.75], [8.5, 5.97, 13.84], [8.19, 6.99, 10.1], [9.73, 9.62, 12.86], [3.99, 0.82, 2.28], [3.28, 10.55, 8.42], [4.92, 4.76, 5.85], [7.34, 11.03, 5.03], [2.04, 3.03, 0.14], [14.15, 5.88, 1.54], [7.81, 14.17, 11.8], [2.35, 7.21, 6.82], [11.38, 4.73, 8.46], [6.92, 7.26, 3.87], [13.11, 1.39, 13.21], [9.51, 2.5, 6.18], [10.02, 13.37, 4.07], [0.63, 4.13, 11.19], [1.79, 0.53, 11.61], [14.45, 8.35, 13.46], [8.08, 13.71, 7.72], [8.8, 6.12, 6.75], [4.67, 5.48, 12.89], [5.99, 8.7, 12.56], [1.37, 13.73, 8.43], [1.89, 3.19, 3.44], [13.02, 10.21, 10.49]]}}, "density": {"method": "The volume that VASP's r²SCAN+rVV10 gave after the learned potential's quench.", "known_error": "It was about 4% under the measured density in 32 chalcogenide glasses and films.", "g_per_cm3": 4.79}, "thermal_conductivity": {"method": "Calculated by the harmonic theory of Allen and Feldman, in r²SCAN+rVV10 without spin, by our plane-wave PAW DFT code. That relaxed the cell's atoms again at its volume, to 0.003 eV/Å, and found its force constants by perturbation theory, at 300 eV and Γ. They were interpolated to 4×4×4 wavevectors, with the long-ranged forces of the Born charges. A mode's diffusivity sums its couplings to the others by the heat flux, and we gave that sum's delta function a Gaussian's standard deviation of 0.36 meV, which is four spacings of the lower half of the modes. The modes have Bose–Einstein statistics, and the structure is frozen at every temperature. Anharmonicity, the long free paths of sound waves, any electrons' heat and a film's interfaces are left out.", "known_error": "It usually reads low, and it failed its check on changes. For about 35 chalcogenide glasses and films at room temperature, it gave a median of about 0.75 of the measured value, and 0.6 to 1.15 for eight in ten. Most bulk selenides read about 0.7, as did Ge₂Sb₂Te₅, the best-measured film, while one laboratory's films and two Te-rich glasses mostly read high. It followed the changes among bulk Ge–Ga–Se glasses, but among like tellurides it did worse than assuming none. Other temperatures are unchecked, and many such glasses soften or crystallise below 600 K.", "at_300_k_w_per_m_k": 0.166, "along_x_y_and_z_at_300_k_w_per_m_k": [0.156, 0.187, 0.154], "by_temperature_w_per_m_k": {"100 K": 0.149, "150 K": 0.159, "200 K": 0.163, "250 K": 0.165, "300 K": 0.166, "400 K": 0.167, "500 K": 0.167, "600 K": 0.168}}, "dielectric_response": {"method": "Perturbation theory in r²SCAN+rVV10 by our DFT code, on one shifted k-point, with the ions' part from the harmonic modes at Γ. One soft mode can dominate that part in a cell.", "known_error": "These weren't checked against measurements, and defect levels in a quenched cell's gap can inflate them. In 99 chalcogenide cells the electronic constant was a median 6% above that of a method in VASP, and the static one 9%. In this cell, the program warned that the k-points may be too few for this response.", "electronic_dielectric_constant": 10.6, "static_dielectric_constant": 19.9, "mean_born_charges_e": {"Ge": 2.48, "Sb": 2.44, "Se": -1.78}}, "run_times": ["r²SCAN+rVV10 relaxation, perturbation theory with a field and Allen–Feldman sums in our DFT code (100 atoms): 1,113 s on 16 vCPUs (AMD EPYC)."]}